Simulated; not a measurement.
{"formula": "C7H4N2O2Se", "space_group": "P2_1", "property": "band gap under pressure", "method": {"name": "r²SCAN+rVV10, from cells of slightly less and more volume with the shape and atoms relaxed, at 0 K", "program": "dft", "known_error": "In our tests of r²SCAN on nine mostly stiff crystals without moments, the gap's dE/d ln V was on average 1.0 eV from the measured one and its dE/dP 7 meV per GPa, though a soft crystal's error per GPa can be many times that."}, "notes": ["Its molecules, chains or layers are only weakly bound to one another, so the modulus, and any slope per GPa, is rough."], "caution": "The crystal's structure or ground state is in some doubt; see the notes after the results.", "values": {"gap_slope_with_pressure_meV_per_GPa": -212, "gap_slope_with_log_volume_eV": 2.75, "least_direct_gap_slope_with_log_volume_eV": 2.19, "hydrostatic_bulk_modulus_GPa": 13.0}, "structure": {"cell": {"a": 3.828, "b": 6.843, "c": 14.364, "beta": 98.74}, "sites": [["C", "2a", -0.0223, -0.001, 0.2552], ["C", "2a", -0.0067, 1, 0.1589], ["C", "2a", 0.1066, 0.8429, 0.3119], ["C", "2a", 0.1418, 0.8432, 0.119], ["C", "2a", 0.2564, 0.6826, 0.2732], ["C", "2a", 0.2722, 0.6865, 0.1761], ["C", "2a", 0.324, 0.5548, 0.4594], ["H", "2a", 0.1126, 0.622, 0.8843], ["H", "2a", 0.1384, 0.6203, 0.7122], ["H", "2a", 0.0881, 0.8483, 0.3862], ["H", "2a", 0.1647, 0.8392, 0.0449], ["O", "2a", 0.4567, 0.5325, 0.0492], ["O", "2a", 0.4439, 0.8912, 0.8144], ["N", "2a", 0.2596, 0.6031, 0.5323], ["N", "2a", 0.4353, 0.5285, 0.1333], ["Se", "2a", 0.4404, 0.4612, 0.3462]], "relaxed_in": "r²SCAN+rVV10", "starting_structure": "a measured one from the Crystallography Open Database"}, "ground_state": {"method": "r²SCAN+rVV10", "program": "dft", "energy_above_hull_meV_per_atom": 512, "band_gap_eV": 1.99, "magnetic_order": "none"}, "notes_on_the_results": {"notes": ["With 2% less and more volume (steps of 0.02 in ln V), and the shape and atoms relaxed, the pressure changes by +0.28 and −0.24 GPa, which is a bulk modulus of 13.0 GPa. Each 1% of volume changes a by 0.56%, b by 0.15% and c by 0.23%, and the angles too.", "The r²SCAN+rVV10 gap changes by −56 meV when squeezed and by +54 meV when stretched, so dE/d ln V is 2.75 eV and dE/dP is −211.7 meV per GPa.", "The least direct gap changes by −45 meV when squeezed and by +43 meV when stretched, so its dE/d ln V is 2.19 eV and its dE/dP is −168.6 meV per GPa.", "The remaining notes are on the crystal's structure and ground state.", "Its volume ends 7% smaller than in the measured structure from which it began. The calculation leaves out thermal and zero-point expansion.", "In our tests on crystals of molecules, so narrow a gap in r²SCAN+rVV10 was typically 25 to 40% narrower than HSE06's, which may itself be too narrow."]}, "run_times": {"this_property": ["r²SCAN+rVV10 relaxation in a fixed cell, 9 runs (32 atoms, 112 k-points): from 18 s (3 steps) to 3.7 min (7 steps) on 16 vCPUs, summing to 11 min.", "r²SCAN+rVV10 single point with band energies, 3 runs (32 atoms, bands at 38 k-points): from 8 s to 17 s (both of those: 24 k-points) on 16 vCPUs, summing to 36 s.", "Together these used 3.1 vCPU-hours."]}}